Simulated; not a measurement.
{"formula": "FeSbO2At", "space_group": "P2_1/m", "property": "relaxed structure and formation energy", "method": {"name": "r²SCAN+rVV10", "program": "our DFT code", "known_error": "On layered crystals in our tests, it missed measured formation enthalpies by 0.08 eV per atom and volumes by 1.9% on average."}, "notes": ["DFT took every step of the relaxation. No distortion of lower symmetry was looked for, except any that an order of spins or orbitals brings, so the crystal may be unstable against one.", "The values with spin–orbit coupling rest on a further run, with no atom moved and the spins started along c. All the others leave it out. In our tests on six compounds, our DFT code and VASP differed by 0.01 eV per atom on average in the coupling's effect on the formation energy.", "The hull is built from a list of measured and predicted phases of these elements, in the same method. Most of those were relaxed by a learned potential and then loosely by DFT, which in a few left the potential's cell as it was.", "A label such as O1 counts that element's sites, in the structure's order.", "Our list of phases has no other structure of this formula, so none was compared.", "Nearly all the compounds of At from which the hull is built are copies of like elements' compounds, so a missing competing phase is likelier than usual.", "Spin–orbit coupling, left out unless a result names it, is strong in At. In our r²SCAN tests it raised four astatides' formation energies by 0.2 eV per At atom, lowered KAtF₄'s by as much, and narrowed the astatides' gaps by up to 0.9 eV.", "Astatine has no stable isotope, so this crystal is radioactive.", "Its gap is called direct or indirect in the zone of the magnetic cell, which is twice as large as the crystal's primitive cell and folds its bands.", "Without a U, the gap in r²SCAN+rVV10 of a compound with moments on an open d shell can be several times too narrow.", "r²SCAN+rVV10 can choose the wrong magnetic order, or give one to a crystal that really has none."], "caution": "Some of these results are doubtful; see the notes after them.", "structure": {"cell": {"a": 6.84, "b": 4.148, "c": 7.73, "beta": 99.5}, "sites": [["Fe", "2e", 0.1326, 0.25, 0.0717], ["Sb", "2e", 0.6374, 0.25, 0.1533], ["O", "2e", 0.3947, 0.25, 0.9499], ["O", "2e", 0.8395, 0.25, -0.007], ["At", "2e", 0.2308, 0.25, 0.4176]], "relaxed_in": "r²SCAN+rVV10", "before_relaxation": {"source": "a guess, made by putting other elements into another crystal's structure, with its cell estimated from like compounds, by learned potentials and a fit to DFT's volumes", "space_group": "P2_1/m", "cell": {"a": 6.92, "b": 4.043, "c": 7.44, "beta": 100.82}, "sites": [["Fe", "2e", 0.1195, 0.25, 0.0872], ["Sb", "2e", 0.6114, 0.25, 0.1667], ["O", "2e", 0.3986, 0.25, 0.961], ["O", "2e", 0.8514, 0.25, 0.0091], ["At", "2e", 0.2279, 0.25, 0.4457]]}}, "values": {"formation_energy_eV_per_atom": -0.969, "energy_above_hull_meV_per_atom": 201, "band_gap_eV": 0.18, "gap_is_direct": false, "least_direct_gap_eV": 0.2, "density_g_per_cm3": 6.44, "volume_Å3_per_atom": 21.63, "magnetic_order": "antiferromagnetic", "kind_of_order_is_decided_in_this_method": true, "net_moment_μB_per_formula_unit": 0.0, "formation_energy_with_spin_orbit_eV_per_atom": -0.932, "band_gap_with_spin_orbit_eV": 0.17, "dimensions_of_bonding": 2, "is_polar": false, "nearest_neighbours_Å": {"Fe–O": 2.0, "Sb–O": 2.0, "Fe–At": 2.65}, "neighbours": {"Fe": "4 O (1 at 2.00, 2 at 2.15 and 1 at 2.16 Å) and 1 At at 2.65 Å [distorted FeO₄At square pyramid]", "Sb": "4 O (1 at 2.00, 1 at 2.09 and 2 at 2.22 Å), 4 Fe (2 at 3.27, 1 at 3.41 and 1 at 3.55 Å), 2 Sb at 3.46 Å and 1 At at 3.71 Å [2 more At at 3.89 Å]", "O1": "3 Sb (1 at 2.09 and 2 at 2.22 Å) and 1 Fe at 2.16 Å", "O2": "3 Fe (1 at 2.00 and 2 at 2.15 Å) and 1 Sb at 2.00 Å", "At": "1 Fe at 2.65 Å and 1 Sb at 3.71 Å (Fe–At–Sb 62°)"}, "shortest_distances_of_other_pairs_Å": {"Fe–Fe": 2.86}, "lowest_mixture_of_other_formulas": [{"formula": "Fe2O3", "space_group": "R-3c", "share_of_atoms": 0.5, "formation_energy_eV_per_atom": -1.735, "structure_is_from": "the Materials Project"}, {"formula": "SbAt3", "space_group": "R-3", "share_of_atoms": 0.233, "formation_energy_eV_per_atom": -0.224, "structure_is_by_analogy": true}, {"formula": "Sb3O4At", "space_group": "P2_1/c", "share_of_atoms": 0.2, "formation_energy_eV_per_atom": -1.251, "structure_is_by_analogy": true}, {"formula": "Sb", "share_of_atoms": 0.067}], "energy_above_that_mixture_meV_per_atom": 201}, "notes_on_the_results": {"notes": ["Through its 4 O, Fe shares edges with 2 Fe and 2 Sb, and corners with 2 Fe (Fe–O–Fe 150°) and 2 Sb. Through its 4 O, Sb shares edges with 2 Fe and 2 Sb, and corners with 2 Fe and 2 Sb (Sb–O–Sb 138°). That count leaves out At.", "The strongest bonds, judged by their lengths, form layers, and the shortest contact between those is Sb–At at 3.89 Å.", "The formation energy is relative to ferromagnetic bcc Fe, rhombohedral Sb, O₂ molecules and solid At₂ (a calculated form, as the solid has never been made).", "Spin–orbit coupling changes the gap by at most a third, and on average narrows the direct gaps by under a third of the least one, so the bands are taken not to be inverted by it. Its band edges weren't searched for again with spin–orbit coupling, so its gap with that may be too wide."]}, "run_times": {"relaxation_and_ground_state": ["Our DFT code, r²SCAN+rVV10 single point (10 atoms, 50 k-points, spin-polarised): 39 s on 4 vCPUs (AMD EPYC).", "Our DFT code, r²SCAN+rVV10 single point, 17 runs (light settings): from 6 s (10 atoms, 210 k-points) to 5.4 min (40 atoms, 70 k-points, spin-polarised) on 16 vCPUs, summing to 16 min.", "Our DFT code, r²SCAN+rVV10 relaxation, unconverged, 2 runs (10 atoms, spin-polarised): 5.0 min (90 k-points, 30 steps) and 14 min (180 k-points, 31 steps) on 16 vCPUs.", "Our DFT code, r²SCAN+rVV10 relaxation, 6 runs (spin-polarised): from 66 s (10 atoms, 180 k-points, 2 steps) to 5.1 min (20 atoms, 216 k-points, 4 steps) on 16 vCPUs, summing to 16 min.", "Our DFT code, r²SCAN+rVV10 single point with band energies, 5 runs (20 atoms, spin-polarised): from 20 s (36 k-points, bands at 12 k-points) to 2.9 min (216 k-points, bands at 115 k-points) on 16 vCPUs, summing to 8.1 min.", "Our DFT code, r²SCAN+rVV10+SOC single point with band energies (20 atoms, 36 k-points, bands at 12 k-points): 7.5 min on 16 vCPUs (Intel Xeon).", "Together these used 18 vCPU-hours."]}}